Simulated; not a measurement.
{"formula": "Rb6CrP4", "space_group": "P6_3mc", "property": "electric field gradients and quadrupole couplings", "method": {"name": "r²SCAN+rVV10", "program": "dft", "known_error": "In our tests on 74 crystals, 83 quadrupole couplings of various elements lay typically 10% from the measured ones, and within 25% four times in five, though small ones can be far off."}, "notes": ["The gradients are for atoms at rest. Vzz is the tensor's principal value of largest size. A coupling is the size of eQVzz/h, for the isotope's tabulated quadrupole moment Q (Stone, IAEA, INDC(NDS)-0833, 2021). A site's number counts its element's sites in the structure's order.", "The remaining notes are on the crystal's structure and ground state.", "r²SCAN puts the magnetic metals Cr, Fe and Co too low in energy beside many of their compounds, so one that has been made can seem unstable, most of all where that element is among its competing phases."], "caution": "The crystal's structure or ground state is in some doubt; see the notes after the results.", "values": {"sites": {"Rb1": {"Vzz_1e21_V_per_m2": 3.71, "asymmetry": 0.3, "Vzz_axis": "at 35° to its shortest bond (to P)", "isotope": "87Rb", "quadrupole_coupling_size_MHz": 12.0, "highest_NQR_line_MHz": 6.08}, "Rb2": {"Vzz_1e21_V_per_m2": -7.51, "asymmetry": 0.15, "Vzz_axis": "at 37° to its shortest bond (to P)", "isotope": "87Rb", "quadrupole_coupling_size_MHz": 24.2, "highest_NQR_line_MHz": 12.2}, "Cr": {"Vzz_1e21_V_per_m2": 0.28, "asymmetry": 0.0, "isotope": "53Cr", "quadrupole_coupling_size_MHz": 1.03, "highest_NQR_line_MHz": 0.515}, "P1": {"Vzz_1e21_V_per_m2": -0.54, "asymmetry": 0.0}, "P2": {"Vzz_1e21_V_per_m2": -0.66, "asymmetry": 0.67}}}, "structure": {"cell": {"a": 10.174, "c": 8.221}, "sites": [["Rb", "6c", 0.1452, 0.8548, 0], ["Rb", "6c", 0.4665, 0.5335, 0.3127], ["Cr", "2b", "1/3", "2/3", 0.7072], ["P", "2b", "1/3", "2/3", 0.974], ["P", "6c", 0.2136, 0.7864, 0.6218]], "relaxed_in": "r²SCAN+rVV10", "starting_structure": "a guess, made by putting other elements into another crystal's structure, and relaxing or resizing it with learned potentials"}, "ground_state": {"method": "r²SCAN+rVV10", "program": "dft", "energy_above_hull_meV_per_atom": 34, "magnetic_order": "none"}, "notes_on_the_results": {"notes": ["The remaining notes are on the crystal's structure and ground state.", "In r²SCAN+rVV10, a gap as narrow as this crystal's is often half the real one, or less."]}, "run_times": {"this_property": ["r²SCAN+rVV10 single point with electric field gradients (22 atoms, 80 k-points): 40 s on 16 vCPUs (Intel Xeon)."]}}